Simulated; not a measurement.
{"formula": "CoCr2O4", "space_group": "Fd-3m", "property": "relaxed structure and ground state", "method": {"name": "PBE", "program": "dft", "in_general": "The crystal is relaxed with density functional theory in a plane-wave PAW code, using PBE, a GGA functional, with spin. DFT starts from a learned potential's guess (PET-MAD or PET-OMat) where that lies near the starting structure, and from the starting structure too where the guess goes far. A few collinear magnetic orders are tried wherever a moment survives, and the relaxation keeps the starting symmetry unless such an order lowers it. All this is at 0 K, for perfectly ordered crystals, without zero-point energy, spin–orbit coupling, a Hubbard U or long-range dispersion forces."}, "structure": {"origin_choice": 2, "cell": {"a": 8.342}, "sites": [["Co", "8a", 0.125, 0.125, 0.125], ["Cr", "16d", 0.5, 0.5, 0.5], ["O", "32e", 0.2609, 0.2609, 0.2609]], "relaxed_in": "PBE", "starting_structure": "a measured one from the Crystallography Open Database", "before_relaxation": {"space_group": "Fd-3m", "origin_choice": 2, "cell": {"a": 8.335}, "sites": [["Co", "8a", 0.125, 0.125, 0.125], ["Cr", "16d", 0.5, 0.5, 0.5], ["O", "32e", 0.261, 0.261, 0.261]]}}, "values": {"volume_Å3_per_atom": 10.37, "density_g_per_cm3": 5.19, "formation_energy_eV_per_atom": -1.653, "band_gap_eV": 0.54, "least_direct_gap_eV": 0.6, "magnetic_order": "ferrimagnetic", "net_spin_moment_μB_per_formula_unit": 0.0, "largest_atomic_spin_moment_μB": 2.32}, "measured": ["Measured at an unlisted temperature: a = 8.335 Å (Polyhedron, 1986; COD 9013147). The relaxed volume is 0.2% larger. In the measured cell, the relaxed fractional coordinates put every atom within 0.01 Å of its measured place."], "notes_on_the_results": {"notes": ["Relaxed CoCr₂O₄: space group Fd-3m, 14 atoms in the primitive cell, 10.37 Å³ per atom, 5.19 g/cm³", "Neighbours: Co has 4 O at 1.96 Å [CoO₄ tetrahedron]. Cr has 6 O at 2.00 Å [CrO₆ octahedron, angles 85 to 95°]. O has 1 Co at 1.96 Å and 3 Cr at 2.00 Å. The shortest Cr–Cr distance is 2.95 Å, Co–Cr 3.46 Å and Co–Co 3.61 Å.", "Formation energy: −1.653 eV per atom, from ferromagnetic hcp Co (space group P6_3/mmc), antiferromagnetic bcc Cr (space group Im-3m) and O₂ molecules.", "Magnetism: ferrimagnetic, with no net moment. Spins are opposed in half of the Cr–Cr pairs at 2.95 Å and in 3/4 of the Co–Cr pairs at 3.46 Å. The moments within atomic spheres, whose radii are about 0.4 of each atom's shortest bond and so grow with it, are Co 2.24; Cr 2.32 and −2.29; O 0.06 μB.", "This is the lowest state found from 11 collinear starts. On the structure relaxed from parallel spins, rougher runs with fewer k-points give the states these energies in meV per Co or Cr atom, by the share of pairs that are opposed: Co opposed to Cr (none of Cr–Cr at 2.97 Å, all of Co–Cr at 3.48 Å and none of Co–Co at 3.64 Å), −139; this order (half of Cr–Cr at 2.97 Å, 3/4 of Co–Cr at 3.48 Å and none of Co–Co at 3.64 Å), −135; 2/3 of Cr–Cr at 2.97 Å, half of Co–Cr at 3.48 Å and all of Co–Co at 3.64 Å, −116; parallel, 0. With each relaxed and with the full k-points, this state lies 146 meV per Co or Cr atom below parallel spins. The order that is lowest in the list ends 2.2 meV per Co or Cr atom above this one. The list leaves out further states, from −115 up.", "This order strains the crystal by up to 1.5% and shifts atoms by up to 0.01 Å, which is averaged out in the structure above.", "Band gap (PBE): 0.54 eV, indirect, from a point near k = (0.78, 0.41, 0.11) to X. Both edges belong to the spin of the negative moments. The least direct gap within one spin is 0.60 eV, at X. Here k is in the reciprocal axes of the conventional cell."]}, "run_times": {"this_calculation": ["PBE single point, 21 runs: from 2 s (14 atoms, 5×5×5 k-mesh, light settings) to 43 s (14 atoms, 5×5×5 k-mesh, spin-polarised, light settings) on 4 vCPUs, summing to 6.9 min.", "PBE relaxation, 3 runs (14 atoms, 5×5×5 k-mesh, spin-polarised): from 19 s (4 steps) to 44 s (5 steps) on 4 vCPUs (AMD EPYC), summing to 90 s.", "PBE single point with band energies (14 atoms, 7×7×7 k-mesh, bands at 105 k-points, spin-polarised): 19 s on 16 vCPUs (Intel Xeon).", "PBE single point with band energies (14 atoms, 7×7×7 k-mesh, bands at 39 k-points, spin-polarised): 56 s on 4 vCPUs (AMD EPYC).", "Together these used 42 vCPU-minutes."]}}